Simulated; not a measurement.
{"film": "amorphous In–Ga–Zn oxide (In:Ga:Zn = 3:2:1)", "defect": "an oxygen vacancy", "method": "Plane-wave PAW DFT in VASP 6.6.1, with the potentials In_d, Ga_d_GW, Zn, O and H, at 450 eV, in a periodic amorphous cell of about 72 metal atoms, made self-consistent at the one k-point (¼, ¼, ¼). Each run begins with a rough one in PBEsol, which in a charged cell gives a BRMIX warning, as it starts from neutral atoms. Every run is a single point at a structure that r²SCAN relaxed in our DFT code, in a cell that a learned potential had quenched. A defect's structure is a minimum from a search about one site. It needn't be the lowest there, nor its charge the stable one. The cell has one defect for about 100 O, and a uniform background cancels any charge. Its O are matched to the perfect film's by the least movement, which also names any vacant site, and a distance from the defect is from the nearest of that site and its H. r²SCAN and LAK are meta-GGAs, and HSE06 is a screened hybrid. A shift is a core electron's binding energy, as XPS sees it, less its element's mean in the perfect cell. An initial-state shift has no hole, and is that of the depth of r²SCAN's 1s level, for the metals too. A shift with the hole comes from the cost in total energy of taking an electron from one atom's O 1s, In 3d, Ga 2p or Zn 2p shell and out of the cell, while the valence electrons relax, without spin, and the atoms and the other core electrons are held. That cost less the 1s level's depth is set against its mean over eight O, or two atoms of that metal, drawn at random from the perfect cell, and the difference is added to the initial-state shift. A defect's cell is aligned with the perfect one on the levels of the half of the atoms that lie furthest from the defect. The atoms described are any hydroxyl's O, the nearest metal to any H on metal and, where electrons are trapped, the nearby metal or pair of metals whose spheres gain most s electrons in r²SCAN. Beside an H, those must also match the metals that hold the electrons in our DFT code. If that leaves no O or no metal, the most changed one is added, which is that within 4 Å whose 1s level the defect moves most, up or down. In, Ga and Zn count as bonded to O within 2.65, 2.35 and 2.5 Å, and to H within 2.45, 2.2 and 2.25, and H to O within 1.3.", "film's_making": "The film is modelled by 8 cubic, periodic and stoichiometric cells of 174 atoms, with no surface and no hydrogen of their own. A learned potential cooled each from a melt, at 10 K/ps from 1,900 to 700 K, at no pressure. r²SCAN relaxed the cells to zero pressure, though a cube keeps a shear stress of about 1 GPa, and aged them: it put a vacancy (neutral, and +2) or a proton at each O, or a hydride beside each metal atom, relaxed, undid that and relaxed again, and kept any form that was over 0.04 eV lower with no O–O or metal–metal bond. A wider search can still find lower ones. A sputtered or ALD film isn't made so, and its structure may differ.", "known_errors": "An initial-state shift can have the wrong sign beside a defect: in our first 450 or so defects, r²SCAN's hole added 0.4 to 1.0 eV at a hydroxyl, and took 0.3 to 1.0 eV from a metal with trapped electrons, 0.2 ± 0.1 from a hydride's metal and 0.1 ± 0.2 from an O beside a vacancy. Beside a charged defect that was alone, with no free carriers, the shifts would be roughly 0.2 eV higher for each positive charge and lower for each negative one, which can be 100% of them, and that isn't added. The few drawn atoms leave the zero of the shifts with a hole unsure by about 0.04 eV, or 8% of a shift of 0.5 eV. In five defects' cells, a cutoff of 600 eV or four k-points moved r²SCAN's shifts by at most 0.01 eV, or 2% of their mean size. Between gases, such shifts were within about 5% of those of PySCF with all electrons, though each metal had only two or three gases. No larger cell was tried, and no second code has repeated a film.", "lab_check": "Against hydroxyls' measured O 1s shifts in eight crystalline hydroxides and oxyhydroxides, r²SCAN's were 14% (0.16 eV) off on average, mostly too small, which passes our bar of 25%. LAK's and HSE06's were 12% off. In amorphous InGaZnO₄, ZnGa₂O₄ and ZnAl₂O₄, seven separations of O 1s from a metal's line, less the same in that metal's own oxide, were 92% (0.23 eV) off in r²SCAN, which misses that bar, though the sources themselves scatter by 0.1 to 0.3 eV. The shifts of metal–metal bonds in GaSe and InSe had the right sign and were 33% too small, but are too few for a test. No shift at a vacancy or a hydride was checked.", "series": "XPS shifts: oxygen vacancies in amorphous In–Ga–Zn oxide (In:Ga:Zn = 3:2:1)", "cell": {"name": "cell 6, site 108", "atoms_with_no_defect": "In36 Ga24 Zn12 O102", "side_Å": 13.09, "film's_density_g/cm³": 6.15}, "charge": "0", "metals_about_the_vacant_site_in_the_perfect_film": "InGa2", "atoms_within_4_Å_of_the_defect_or_described_below,_by_their_numbers_in_this_cell,_xyz_in_Å": "the vacant site: 0.00 0.00 0.00; Ga 41: 0.36 1.47 0.27; Ga 58: 0.41 -0.89 1.37; O 113: 0.86 -1.89 -1.35; In 17: -0.03 -0.47 -2.62; O 139: -1.19 -0.85 2.39; O 122: -1.76 0.63 -2.11; O 128: -0.28 2.70 -1.10; O 72: -0.33 2.35 1.78; O 76: 2.06 2.20 0.03; O 147: 2.06 -0.68 2.23; O 170: 0.83 -2.82 1.36; O 109: 1.58 0.92 -2.78; Ga 49: -3.15 0.02 -1.08; O 93: -3.31 0.54 0.68; Zn 61: 0.14 -3.52 -0.46; O 168: -2.99 -1.80 -0.77; In 34: -2.37 1.81 2.00; Ga 55: -1.77 2.54 -2.13; In 24: -2.77 -2.03 1.57; In 23: 3.22 1.59 -1.70; Ga 36: 2.57 -2.18 -2.13", "atoms": [{"line": "O 1s of atom 113", "is": "the most changed O within 4 Å", "neighbours_(and_how_many_O_each_metal_has)": "Ga at 1.90 Å (5 O), Zn at 1.99 Å (5 O), In at 2.10 Å (6 O)", "from_the_defect_Å": 2.47, "in_the_perfect_film": "Ga at 1.87 Å (5 O), Zn at 1.93 Å (5 O), In at 2.09 Å (5 O)", "moved_from_there_Å": 0.34, "initial-state_shift_in_r²SCAN_eV": -0.11, "of_which_the_change_from_the_perfect_film_eV": 0.34, "shift_with_the_hole_eV": {"r²SCAN": -0.2, "LAK": -0.21, "HSE06": -0.22}}, {"line": "Ga 2p of atom 41", "is": "a metal with a share of the trapped electrons", "neighbours": "O at 1.86, 1.88 and 1.95 Å; nearest metal Ga at 2.60 Å", "from_the_defect_Å": 1.54, "in_the_perfect_film": "O at 1.82, 1.82, 1.85 and 1.87 Å; nearest metal Ga at 3.15 Å", "moved_from_there_Å": 0.36, "s_electrons_gained_in_r²SCAN": 0.09, "initial-state_shift_in_r²SCAN_eV": -0.12, "of_which_the_change_from_the_perfect_film_eV": 0.12, "shift_with_the_hole_eV": {"r²SCAN": -0.68, "LAK": -0.7, "HSE06": -0.72}}, {"line": "Ga 2p of atom 58", "is": "a metal with a share of the trapped electrons", "neighbours": "O at 1.88, 1.89 and 1.98 Å; nearest metal Ga at 2.60 Å", "from_the_defect_Å": 1.68, "in_the_perfect_film": "O at 1.85, 1.85, 1.88 and 1.91 Å; nearest metal In at 3.03 Å", "moved_from_there_Å": 0.21, "s_electrons_gained_in_r²SCAN": 0.07, "initial-state_shift_in_r²SCAN_eV": 0.16, "of_which_the_change_from_the_perfect_film_eV": 0.11, "shift_with_the_hole_eV": {"r²SCAN": -0.38, "LAK": -0.4, "HSE06": -0.41}}], "other_atoms_within_4_Å": {"columns": "the atom (and its neighbours), its distance from the defect in Å, its initial-state shift in r²SCAN, and the change in that from the perfect film, in eV", "rows": ["In 17 (6 O, was 5 O) 2.66 0.25 0.07", "O 139 (In2Ga) 2.80 0.00 -0.09", "O 122 (InGa2) 2.81 0.22 0.04", "O 128 (InGa2) 2.93 0.04 -0.22", "O 72 (In2Ga) 2.96 -0.40 -0.24", "O 76 (In2Ga) 3.01 -0.27 -0.12", "O 147 (InGa2) 3.11 -0.23 -0.10", "O 170 (In2GaZn) 3.24 -0.18 -0.14", "O 109 (In2Ga) 3.32 0.04 -0.14", "Ga 49 (4 O) 3.33 -0.10 -0.06", "O 93 (InGaZn) 3.43 0.29 -0.10", "Zn 61 (5 O) 3.55 0.26 0.08", "O 168 (In2Ga) 3.58 -0.03 -0.10", "In 34 (5 O) 3.59 0.11 -0.02", "Ga 55 (4 O) 3.76 -0.17 -0.09", "In 24 (5 O) 3.78 0.42 -0.17", "In 23 (6 O, was 5 O) 3.97 -0.21 -0.09", "Ga 36 (5 O) 3.98 -0.22 0.08"]}, "initial-state_shifts_in_r²SCAN_of_the_cell's_101_O": {"mean_change_from_the_perfect_film_of_the_11_within_4_Å_eV": -0.08, "greatest_eV": {"here": 0.82, "at_the_same_sites_in_the_perfect_film": 0.76}, "number_over_+0.8_eV": {"here": 1, "at_the_same_sites_in_the_perfect_film": 0}}, "mean_seconds_for_one_hole_on_16_vCPUs,_with_the_last_two_starting_from_r²SCAN's_orbitals": {"the start in PBEsol": 245, "r²SCAN": 350, "LAK": 542, "HSE06": 2584}, "run_times": ["r²SCAN ground state, with core levels and field gradients, in VASP, 2 runs (173 to 174 atoms): 574 to 1,044 s each on 16 vCPUs (AMD EPYC, Intel Xeon).", "single points with a core hole in r²SCAN, then LAK, then HSE06, in VASP, 3 runs (173 atoms): 3,618 to 3,918 s each on 16 vCPUs (AMD EPYC, Intel Xeon).", "LAK ground state, with core levels and field gradients, in VASP (173 atoms): 764 s on 16 vCPUs (AMD EPYC).", "HSE06 ground state, with core levels and field gradients, in VASP (173 atoms): 3,031 s on 16 vCPUs (AMD EPYC)."]}